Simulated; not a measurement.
{"formula": "CeCo2Si2", "space_group": "I4/mmm", "property": "magnetic ordering temperature, exchange couplings and magnons", "method": {"name": "r²SCAN linear response, with a classical Monte Carlo", "program": "The DFT code and UppASD 6.0.2"}, "notes": ["The spins are turned slightly, with all the electrons free to relax, and the energy is mapped on E = −Σ J e·e over pairs of unit vectors, so a positive J favours parallel spins.", "The response is on a k-mesh of 1,176 points, with 62 empty bands and a smearing of 0.1 eV.", "The Curie–Weiss temperature is much rougher than an ordering temperature, and can have the wrong sign where couplings compete.", "The remaining notes are on the crystal's structure and ground state.", "r²SCAN leaves the 4f electron of trivalent Ce at the Fermi level, which can make an insulator a metal. A partly filled 4f shell has several states in r²SCAN, and a calculation can end in one that is up to 0.1 eV per atom above the lowest.", "r²SCAN can give a metal moments that are too large, or that the real one lacks, and can choose the wrong order."], "caution": "Some of these results are doubtful; see the notes after them.", "structure": {"cell": {"a": 4.011, "c": 9.487}, "sites": [["Ce", "2a", 0, 0, 0], ["Co", "4d", 0, 0.5, 0.25], ["Si", "4e", 0, 0, 0.3648]], "relaxed_in": "r²SCAN", "starting_structure": "a measured one from the Crystallography Open Database"}, "values": {"curie_temperature_K": null}, "measured": ["Measurements find no magnetic order (a temperature-independent paramagnet; quoted by Leciejewicz et al., Solid State Communications, 1983)."], "ground_state": {"method": "r²SCAN", "program": "dft", "energy_above_hull_meV_per_atom": 0, "magnetic_order": "ferrimagnetic"}, "notes_on_the_results": {"notes": ["Because of the f moments of Ce, none of the figures below is given as a value.", "In this calculation it is a metal. Its spins are Co 0.74 μB, within atomic spheres. The moment on Ce (0.69 μB) counts as induced, and not as a spin. Spin–orbit coupling is left out, and the functional describes the f moments of Ce badly, so what follows may be far from the truth.", "The chief couplings in meV, each with the first atom's number of such neighbours: Co–Co +10.0 (4 at 2.84 Å), −2.0 (4 at 4.01 Å), +1.8 (2 at 4.74 Å), +3.3 (4 at 5.67 Å), +1.3 (4 at 6.21 Å), +0.2 (4 at 6.21 Å), −0.8 (8 at 6.34 Å). They are chosen by strength, number and nearness, and the strongest left out is Co–Co +0.9 (4 at 8.51 Å).", "All of one atom's couplings add up to: Co +52.6 meV. The model fades them out between 7 and 14 Å, and each sum is of the faded ones, though the chief couplings are given whole.", "In the model this order is stable against every small turn, so no spiral, canting or other order lies lower.", "In a classical Monte Carlo (UppASD) it orders at 155 K, against 204 K in mean field. Moments this small change their size as they turn, which the model leaves out, so the temperatures may be wrong by a factor of two or more. The Curie–Weiss temperature is +204 K.", "Magnons, by UppASD's linear spin-wave theory without anisotropy: their band is 248 meV wide, and the stiffness D of ħω = Dq² is 1280 meV Å², the geometric mean of three principal values that run from 1100 to 1400. That is an exchange stiffness A of 3.0 pJ/m. The stiffness is for the crystal's own net moment, which is 0.30 times the sum of the model's spins. With the two so far apart, neither stiffness is given as a value. The higher magnons would be broadened by the electrons' spin flips.", "The remaining notes are on the crystal's structure and ground state.", "Learned potentials relaxed some other structures of this formula and put them higher, and DFT didn't calculate them, so one may still be lower."]}, "run_times": {"this_property": ["r²SCAN single point (5 atoms, 200 k-points, spin-polarised, light settings): 11 s on 4 vCPUs (AMD EPYC).", "r²SCAN single point with exchange couplings (5 atoms, 1,176 k-points, spin-polarised): 5.2 min on 16 vCPUs (AMD EPYC).", "UppASD, classical Heisenberg Monte Carlo temperature scan with the model's ground state and spin waves (2 spins and 296 couplings per cell, supercells of some thousands of spins): 40 s on 16 vCPUs (AMD EPYC).", "Together these used 94 vCPU-minutes."]}}